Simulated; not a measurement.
{"formula": "MgSn2F6", "space_group": "P2_1/c", "property": "surface energy and band edges", "of": {"face": "(0 1 1)", "termination": "Sn, with F at 0.21 Å beneath it as cut"}, "method": {"name": "r²SCAN on a slab, with HSE06 for the band edges that are marked so", "program": "dft", "known_error": "In our tests on ten faces, ionisation energies were on average 0.4 eV off in HSE06 and 0.8 in r²SCAN, and up to 1.1 and 1.7 too low (MgO), and seven faces' affinities 0.3 and 0.4 eV off on average, and up to 0.9 and 1.2; the surface energy is untested."}, "notes": ["The band edges are the crystal's own, and leave out the face's states in the gap.", "The cut breaks 3.3 Sn–F (2.08 Å) bonds per nm², for the two new faces together.", "The slab is bare and stoichiometric. A learned potential (PET-OMat) chose its cut and starting positions, from which r²SCAN relaxed it, with its middle held. A reconstruction may have been missed.", "The values leave out spin–orbit coupling.", "The remaining notes are on the crystal's structure and ground state.", "The gap of a halide in r²SCAN is typically 25 to 35% too narrow, by our tests."], "caution": "Some of these results are doubtful; see the notes after them.", "values": {"surface_energy_J_per_m2": 0.3, "ionisation_energy_eV": 7.15, "electron_affinity_eV": 2.62, "ionisation_energy_hse06_eV": 7.52, "electron_affinity_hse06_eV": 2.29, "gap_at_face_eV": 3.78, "filled_surface_states_above_valence_top_eV": 0.65, "empty_surface_states_below_conduction_bottom_eV": 0.1, "tensile_surface_stress_averaged_over_directions_N_per_m": 0.6, "outer_atoms_move_out_from_slab_middle_A": {"Sn": -0.8}}, "structure": {"cell": {"a": 5.533, "b": 7.756, "c": 9.393, "beta": 124.01}, "sites": [["Mg", "2a", 0, 0, 0], ["Sn", "4e", 0.2648, 0.1197, 0.7411], ["F", "4e", 0.1799, 0.1169, 0.2239], ["F", "4e", 0.2978, 0.6848, 0.6088], ["F", "4e", 0.2715, 0.1313, 0.9657]], "relaxed_in": "r²SCAN", "starting_structure": "a calculated one from the Alexandria database", "slab": {"atoms": 54, "thickness_A": 16.5, "surface_cell": {"a": 5.53, "b": 10.99, "gamma": 91.5}}}, "ground_state": {"method": "r²SCAN", "program": "dft", "energy_above_hull_meV_per_atom": 27, "magnetic_order": "none"}, "notes_on_the_results": {"notes": ["Relaxing moves Sn atoms by up to 1.1 Å, so the values are of a face that has rearranged, and may no longer end as it was cut.", "The surface energy isn't converged with thickness: a thinner slab gives 0.43 J/m².", "The gap at the face isn't converged with thickness: a thinner slab's is at most 3.09 eV.", "The surface stress isn't converged with thickness: a thinner slab gives 0.1 N/m.", "Another cut of this face gives 0.35 J/m², as the mean of its two sides.", "The remaining notes are on the crystal's structure and ground state.", "An estimate puts this formula's other structure higher. It rests on a stored DFT result in the DFT code's r²SCAN+rVV10, shifted by a fit to the scale of the DFT code's r²SCAN. Only the shift depends on a structure that a learned potential relaxed."]}, "run_times": {"this_property": ["The learned potential PET-OMat, first guess at the structure, which DFT may not use (18 atoms): 13 s on 4 vCPUs (AMD EPYC).", "The learned potential PET-OMat, screening and relaxations of candidate slabs, 3 runs (at most 128 atoms): from 2.4 min (1 face) to 13 min (13 faces) on 16 vCPUs, summing to 18 min.", "r²SCAN relaxation in a fixed cell, 10 runs (cell with vacuum): from 30 s (36 atoms, 9 k-points, 5 steps) to 2.6 min (108 atoms, 6 k-points, 12 steps) on 16 vCPUs (Intel Xeon), summing to 8.9 min.", "r²SCAN single point, 14 runs: from 13 s (36 atoms, 8 k-points, cell with vacuum) to 64 s (108 atoms, 8 k-points, cell with vacuum) on 16 vCPUs (Intel Xeon), summing to 6.8 min.", "r²SCAN single point, 5 runs: from 11 s (18 atoms, 48 k-points) to 47 s (36 atoms, 6 k-points, cell with vacuum) on 4 vCPUs (Intel Xeon), summing to 2.2 min.", "r²SCAN single point with band energies, 5 runs (cell with vacuum): from 60 s (54 atoms, 8 k-points, bands at 22 k-points) to 3.0 min (108 atoms, 8 k-points, bands at 22 k-points) on 16 vCPUs (Intel Xeon), summing to 8.7 min.", "r²SCAN single point with band energies, 2 runs (18 atoms, bands at 1 k-point): 12 s (16 k-points) and 14 s (24 k-points) on 4 vCPUs (Intel Xeon).", "HSE06 single point with band energies (18 atoms, 16 k-points, bands at 6 k-points): 18 s on 16 vCPUs (Intel Xeon).", "HSE06 single point, 4 runs (36 atoms, 6 k-points, cell with vacuum): 66 s to 3.1 min each on 16 vCPUs (Intel Xeon), summing to 6.8 min.", "Together these used 13 vCPU-hours.", "These runs were for 5 cuts of its faces together."]}}